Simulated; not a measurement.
{"formula": "EuZn2", "space_group": "Imma", "property": "plasma frequency and Fermi velocity", "method": {"name": "r²SCAN", "program": "The DFT code and BoltzTraP2 26.3.1", "known_error": "In our tests on 28 metals, its plasma frequencies missed the measured ones by 13% in the median and were mostly too high, most of all in the magnets Fe and FeSn, at 1.7 and 2.6 times the measured."}, "notes": ["BoltzTraP2 interpolated the bands from 3746 irreducible k-points. The sums over the Fermi surface are at 300 K, without spin–orbit coupling, averaged over magnetic domains. The plasma frequency is Drude's, unscreened. All electrons are taken to have one mean free path λ, which isn't calculated. Correlations that make electrons heavier are left out.", "These are the figures of the magnetic order that is given, and can change much with that order.", "The remaining notes are on the crystal's structure and ground state.", "r²SCAN puts Eu's filled 4f levels too high, which narrows the gap of a compound of divalent Eu or closes it, and its volume can be 5% too small.", "A non-collinear magnetic order, of which none was calculated, may be lower.", "r²SCAN can choose the wrong magnetic order in a metal."], "caution": "The crystal's structure or ground state is in some doubt; see the notes after the results.", "structure": {"cell": {"a": 4.624, "b": 7.508, "c": 7.46}, "sites": [["Eu", "4e", 0, 0.25, 0.0511], ["Zn", "8h", 0, 0.0652, 0.6632]], "relaxed_in": "r²SCAN", "starting_structure": "a calculated one from the Materials Project"}, "values": {"plasma_frequency_eV": 2.62, "rms_fermi_velocity_1e5_m_per_s": 2.88, "resistivity_times_mean_free_path_1e-16_ohm_m2": 22.6, "lowest_plasma_frequency_eV": 2.36, "highest_plasma_frequency_eV": 2.85, "resistivity_times_mean_free_path_along_best_axis_1e-16_ohm_m2": 20.1, "resistivity_times_mean_free_path_along_worst_axis_1e-16_ohm_m2": 26.1}, "ground_state": {"method": "r²SCAN", "program": "dft", "energy_above_hull_meV_per_atom": 0, "magnetic_order": "antiferromagnetic", "kind_of_order_is_decided_in_this_method": false}, "notes_on_the_results": {"notes": ["The plasma frequency is 2.85 eV along a, 2.63 along b and 2.36 along c, with a root mean square of 2.62. On their own k-mesh, these sums have 0.68 states per eV and atom at the Fermi level.", "The resistivity times λ is 20.1 × 10⁻¹⁶ Ω m² along a, 22.3 along b and 26.1 along c, with a harmonic mean of 22.6.", "The remaining notes are on the crystal's structure and ground state.", "Learned potentials relaxed some other structures of this formula and put them higher, and DFT didn't calculate them, so one may still be lower.", "The magnetic order is undecided, since the lowest states are too close to rank with confidence.", "In its magnetic order, a distortion strains the crystal by up to 0.7% and shifts atoms by up to 0.01 Å, which is averaged out in the structure that is given."]}, "run_times": {"this_property": ["r²SCAN single point with band energies, 13 runs (12 atoms, 384 k-points, spin-polarised): from 53 s (bands at 162 k-points) to 1.9 min (bands at 320 k-points) on 16 vCPUs (AMD EPYC), summing to 18 min.", "BoltzTraP2, band interpolation and Boltzmann transport, 3 runs (12 atoms, 36 bands): from 6 s (162 irreducible k-points) to 17 s (1,284 irreducible k-points) on 4 vCPUs (AMD EPYC), summing to 31 s.", "BoltzTraP2, band interpolation and Boltzmann transport (12 atoms, 36 bands, 3,746 irreducible k-points): 38 s on 32 vCPUs (AMD EPYC).", "Together these used 5.3 vCPU-hours."]}}